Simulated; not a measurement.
{"formula": "Eu3Ni6Si2", "space_group": "Im-3m", "property": "magnetic ground state among collinear orders", "method": {"name": "r²SCAN", "program": "dft", "known_error": "On compounds whose moments are Eu's in our tests, it told rightly whether a magnet has a net moment or is an antiferromagnet in 40 of 65, gave a net moment to 25 of the 51 antiferromagnets, and gave moments to all 6 that have no magnetic order. Its competing phases and elements may have used any of our builds. Put on one zero, their energies agreed within 0.13 meV per atom in nine of ten, but about one magnetic run in fifty ended in another state."}, "notes": ["The moments are spins alone, and a site's is that within a sphere whose radius is about 0.4 of its atom's shortest bond.", "r²SCAN puts Eu's filled 4f levels too high, which narrows the gap of a compound of divalent Eu or closes it, and its volume can be 5% too small. It also binds trivalent Eu too weakly, by about 0.6 eV for each Eu atom beyond its usual error, in our test against measurement.", "r²SCAN can choose the wrong magnetic order in a metal."], "caution": "Some of these results are doubtful; see the notes after them.", "structure": {"cell": {"a": 8.844}, "sites": [["Eu", "12e", 0.286, 0, 0], ["Ni", "24h", 0, 0.3277, 0.3277], ["Si", "8c", 0.25, 0.25, 0.25]], "relaxed_in": "r²SCAN", "starting_structure": "a calculated one from the Materials Project"}, "values": {"magnetic_order": "antiferromagnetic", "kind_of_order_is_decided_in_this_method": true, "net_moment_μB_per_formula_unit": 0.0, "site_moments_μB": {"Eu": [6.66, -6.66], "Ni": [0.03, -0.03]}, "list_of_orders": [{"order": "the ground state's order (spins opposed in none of the Eu–Eu pairs at 3.60 Å, none at 3.77 Å and all at 5.17 Å)", "energy_meV_per_magnetic_atom": -12.6}, {"order": "spins opposed in none of the Eu–Eu pairs at 3.60 Å, 2/3 at 3.77 Å and half at 5.17 Å", "energy_meV_per_magnetic_atom": -6.4}, {"order": "parallel spins", "energy_meV_per_magnetic_atom": 0}, {"order": "spins opposed in 1/3 of the Eu–Eu pairs at 3.60 Å, 1/3 at 3.77 Å and 1/3 at 5.17 Å", "energy_meV_per_magnetic_atom": 17.7}]}, "ground_state": {"method": "r²SCAN", "program": "dft", "energy_above_hull_meV_per_atom": 57}, "notes_on_the_results": {"notes": ["By their coarse meshes of k-points, the list's energies can be several meV off.", "Spins are parallel out to 5.06 Å, and opposed in all of the Eu–Eu pairs at 5.17 Å and in all at 6.29 Å.", "This is the lowest state found from 12 collinear starts. The list's distances and energies, per Eu, are from rougher runs with fewer k-points, on the structure relaxed from parallel spins. With the two compared states relaxed and with the full k-points, this state lies 14.5 meV per Eu below parallel spins. The list leaves out further states, from +20 up."]}}